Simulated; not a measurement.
{"formula": "NiZr2N2", "space_group": "I4/mmm", "property": "Bader charges", "method": {"name": "r²SCAN, with Bader's analysis of the density", "program": "our DFT code", "known_error": "In our tests on over 100 crystals, our DFT code's and VASP's mean charges of an element differed by 0.01 e in the median, and by about 0.3 e at most, in perchlorates, where our DFT code's match a calculation with all the electrons."}, "notes": ["A Bader charge is not an oxidation state: in a salt it's usually smaller, and in an alloy it also counts how the atoms share the space.", "Our own script averages the atoms' charges, and gives any maximum of the density on a bond between two like atoms of a non-metal or metalloid to those atoms.", "Electrons between the atoms, as in an electride, count as an atom's unless the density has a maximum there."], "structure": {"cell": {"a": 3.206, "c": 11.741}, "sites": [["Ni", "2a", 0, 0, 0], ["Zr", "4e", 0, 0, 0.3539], ["N", "4e", 0, 0, 0.1628]], "relaxed_in": "r²SCAN", "starting_structure": "a calculated one, made by putting other elements into a structure from the Materials Project or the Crystallography Open Database and relaxing it with the learned potential PET-OMat"}, "values": {"mean_charges_e": {"Ni": -0.41, "Zr": 1.98, "N": -1.78}, "mean_basin_volumes_Å3": {"Ni": 14.5, "Zr": 11.7, "N": 11.3}}, "ground_state": {"method": "r²SCAN", "program": "our DFT code", "energy_above_hull_meV_per_atom": 2, "magnetic_order": "none"}, "run_times": {"this_property": ["Our DFT code, r²SCAN single point with Bader charges (5 atoms, 1,728 k-points): 15 s on 4 vCPUs (AMD EPYC)."]}}